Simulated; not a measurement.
{"formula": "LaPdBi", "space_group": "F-43m", "property": "the elastic constants, and the bulk, shear and Young's moduli", "method": {"name": "small strains, starting from the crystal as relaxed in r²SCAN+rVV10", "program": "our DFT code", "run_in": "r²SCAN+rVV10", "as_run": ["Our DFT code strained the relaxed crystal, in r²SCAN+rVV10."], "in_general": "The cell is strained slightly along each independent direction, its atoms are relaxed, and the elastic constants are read from the stresses, in the ground state's own method and magnetic order. The moduli are Hill's means for a dense polycrystal at 0 K. They say how a perfect crystal gives at first, and nothing of when it yields or breaks. Our DFT code, VASP or ABINIT gives the forces and stresses, and our own scripts fit the constants to them. Outside our DFT code they also relax the atoms, and they correct VASP's stress for its cutoff."}, "notes": ["Our DFT code strained the relaxed crystal, in r²SCAN+rVV10."], "structure": {"cell": {"a": 6.888}, "sites": [["La", "4a", 0, 0, 0], ["Pd", "4c", 0.25, 0.25, 0.25], ["Bi", "4b", 0.5, 0.5, 0.5]], "relaxed_in": "r²SCAN+rVV10", "starting_structure": "a calculated one from the Materials Project"}, "values": {"bulk_modulus_in_GPa": 80, "shear_modulus_in_GPa": 36, "Young's_modulus_in_GPa": 95}, "notes_on_the_results": {"notes": ["Elastic constants in GPa (atoms relaxed under strains of about 1%): C₁₁ = 142, C₁₂ = 49.1, C₄₄ = 30.9.", "A polycrystal, by Hill's mean: bulk modulus 80.0 GPa, shear modulus 36.3 GPa, Young's modulus 94.7 GPa, Poisson's ratio 0.30."]}, "run_times": {"this_calculation": ["Our DFT code, r²SCAN+rVV10 relaxation in a fixed cell for the elastic constants, 2 runs (3 atoms, 15×15×15 k-mesh): 36 s (3 steps) and 46 s (5 steps) on 16 vCPUs (AMD EPYC)."]}}